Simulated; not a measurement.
{"layers_of": "acac", "formula": "C5H7O2", "series": "Only the coverage changes.", "abbreviations": {"acac": "acetylacetonate, C5H7O2"}, "face": "CoSi₂(111)", "about": "Part of a network of reactions for the thermal atomic layer deposition of CoSi2 on itself. The slab was cut from the crystal at rev-vdW-DF2's lattice (a = 5.349 Å), and is 10.7 Å thick, with its lowest 50% of atoms held and Si outermost. In rev-vdW-DF2 it had the lowest surface energy of 18 endings of 9 low-index faces that aren't polar, each in its smallest cell, at chemical potentials midway between those of the film's equilibria with its two neighbouring solids. In rev-vdW-DF2's tests of this slab with Cl, CO and an adatom, a finer k-mesh than the energies' moved an energy of adsorption by up to 0.02 eV (1.6%), a wider cell (where the site was the same) by 0.01 eV (1.2%), and more held layers by 0.09 eV (7.5%), where the percentages are of those energies' mean size.", "method": "Plane-wave PAW DFT in our DFT code. rev-vdW-DF2 made the structures and vibrations, from starts that learned potentials proposed, and r²SCAN+rVV10, optB88-vdW and RPBE are single points on those structures. optB88-vdW is close kin to rev-vdW-DF2, so their agreement shows little. RPBE has no dispersion, so it binds large fragments too weakly, to the slab and to each other. A star marks what is adsorbed. Energies are electronic, with no zero-point energy unless they say so. PET-MAD ran with D3 dispersion. The slab is Co36Si72, with its lowest 54 atoms held, in a cell of 1.12 nm² by 30 Å, with a dipole correction. Its k-mesh is 2×2 shifted for structures and 3×3 shifted for energies, which are extrapolated from a Gaussian smearing of 0.2 eV. Each energy had a search for lower electronic states. rev-vdW-DF2's also tested for a magnet, and the other methods have spin only where it found one. Each layer is the lowest that was found with every copy whole and touching the slab, and with no atom of the slab over about 1.8 Å from its site. It has to repeat with the cell, so an order that doesn't fit is missed. Copies may not come within bonding distance, of about 1.25 single bonds, except by metal, Si or B atoms, or as bare P. Nothing here tests a layer against breaking up, or against a compound of the film. The cell holds only a few copies, and some counts can't pack evenly in it. So where the binding jumps, and by how much, depends on the cell as well as on the ligand. ", "known_errors": ["Against 9 binding energies of H, O and small molecules on Ru, Rh and Ir, derived from measurements, the mean absolute error was 0.33 eV (29% of the mean size) in rev-vdW-DF2, 0.49 (43%) in r²SCAN+rVV10, 0.33 (29%) in optB88-vdW and 0.29 (25%) in RPBE. In rev-vdW-DF2, all of them were too strong. RPBE's error is mostly that of NH₃ and two alkanes, which it binds too weakly or not at all. In rev-vdW-DF2, 7 differences between them of over 0.2 eV (0.61 on average) were 25% off, and 100% had the right sign. So rev-vdW-DF2 missed our pass mark (0.2 eV and 25%, with differences under 50% off and 85% right in sign). Trends between faces are barely tested. No measured case had a halogen, a precursor or a large ligand, or was on Mo or a compound.", "Against the 7 densest layers seen in vacuum on Ru and Rh, the mean absolute error was 0.10 of a layer (17% of the mean size) in rev-vdW-DF2, 0.14 (23%) in r²SCAN+rVV10, 0.10 (17%) in optB88-vdW and 0.08 (14%) in RPBE. Ours end where one more molecule binds by under 30 kT, partly at assumed temperatures, and Cl's and Br's were 56% and 31% too dense in rev-vdW-DF2, though slow sticking may limit the measured ones. Against 2 measured falls of binding with coverage on Ru, the mean absolute error was 0.18 eV (41% of the mean size) in rev-vdW-DF2, 0.15 (34%) in r²SCAN+rVV10, 0.18 (40%) in optB88-vdW and 0.07 (16%) in RPBE. So rev-vdW-DF2 met our pass mark (20% in the layers, and 0.2 eV and 50% in the falls). No measured case was of a large ligand, or on Mo or a compound.", "For 42 random fragments and faces, a search twice as long from another seed differed by 0.010 eV a copy on average over 216 counts (4% of their mean change with coverage), and 0.24 at worst, where no atom of the slab had moved by over 0.8 Å. Where one had, it was 0.037 eV a copy on average over 69 counts (11% of their mean change with coverage), and 0.23 at worst.", "In 54 random cases with no spin in the narrower cells, VASP's r²SCAN+rVV10 gave the changes in a copy's mean energy with coverage within 0.011 eV of this program's on average (2.4% of their mean size), and 0.05 eV at worst."], "search": "At each count the learned potential PET-MAD began 64 to 96 relaxations, of ordered and random arrangements and of changes to the lowest. Another learned potential also ranked the lowest, with short anneals. DFT relaxed up to 5 of each count, and a lower one may exist.", "reaction": "5 CH4(g) + 2 H2O(g) → acac* + 8.5 H2(g)", "how_to_read": "A further copy's energy is the mean for those added since the row before. Structures have z from the clean slab's highest atom, and leave out H. Distances between copies leave out H.", "clean_face_in_rev-vdW-DF2": {"sides_Å": [[11.35, 0.0], [-5.67, 9.83]], "repeats_of_its_smallest_cell": 9, "work_function_eV": 5.15, "highest_atoms_Å": "Si 0.03 2.17 -1.44; Si -1.86 5.44 -1.44; Si -3.75 8.72 -1.44; Si 3.81 2.17 -1.44; Si 1.92 5.44 -1.44; Si 0.03 8.72 -1.44; Si 7.59 2.17 -1.44; Si 5.70 5.44 -1.44; Si 3.81 8.72 -1.44; Co 1.92 1.08 -0.68; Co 0.03 4.35 -0.68; Co -1.86 7.63 -0.68; Co 5.70 1.08 -0.68; Co 3.81 4.35 -0.68; Co 1.92 7.63 -0.68; Co 9.48 1.08 -0.68; Co 7.59 4.35 -0.68; Co 5.70 7.63 -0.68; Si 11.37 -0.01 0.00; Si 9.48 3.26 0.00; Si 7.59 6.54 0.00; Si 3.80 -0.01 0.00; Si 1.91 3.26 0.00; Si 0.02 6.54 0.00; Si 7.59 -0.01 0.00; Si 5.70 3.26 0.00; Si 3.80 6.54 0.00"}, "layers": [{"copies": 1, "per_nm²": 0.9, "each_further_copy_eV": {"rev-vdW-DF2": 4.32, "r²SCAN+rVV10": 4.79, "optB88-vdW": 4.09, "RPBE": 6.24, "range": "2.15 eV, 44% of their mean size (0.70 eV without RPBE)", "signs": "agree"}, "in_rev-vdW-DF2": {"copies_by_their_bonds": {"O to 1 Si (×2)": 1}, "bonds_to_the_slab_Å": {"O–Si": "1.75 to 1.76"}, "mean_bader_charge_e": -1.02, "work_function_eV": 3.92, "largest_move_of_a_slab_atom_Å": 0.18, "structure_Å": "C 5.24 0.12 3.23; C 4.07 0.89 2.73; O 3.46 0.39 1.69; C 3.71 2.12 3.28; C 2.81 3.05 2.73; C 2.72 4.45 3.23; O 2.08 2.76 1.68"}}, {"copies": 2, "per_nm²": 1.8, "each_further_copy_eV": {"rev-vdW-DF2": 4.31, "r²SCAN+rVV10": 4.85, "optB88-vdW": 4.03, "RPBE": 6.39, "range": "2.36 eV, 48% of their mean size (0.82 eV without RPBE)", "signs": "agree"}, "mean_of_all_copies_eV": {"rev-vdW-DF2": 4.32, "r²SCAN+rVV10": 4.82, "optB88-vdW": 4.06, "RPBE": 6.32}, "in_rev-vdW-DF2": {"copies_by_their_bonds": {"O to 1 Si (×2)": 2}, "bonds_to_the_slab_Å": {"O–Si": "1.75 to 1.76"}, "to_the_nearest_other_copy_Å": "3.18", "mean_bader_charge_e": -1.08, "work_function_eV": 3.26, "largest_move_of_a_slab_atom_Å": 0.23, "structure_Å": "C 3.19 -1.26 3.25; C 2.92 0.07 2.65; O 3.68 0.40 1.63; C 1.92 0.92 3.13; C 1.56 2.19 2.67; C 0.43 2.96 3.27; O 2.21 2.78 1.70; C 8.97 0.14 3.18; C 7.78 0.89 2.70; O 7.17 0.39 1.66; C 7.40 2.12 3.26; C 6.52 3.05 2.70; C 6.43 4.44 3.20; O 5.81 2.77 1.65"}}, {"copies": 3, "per_nm²": 2.7, "each_further_copy_eV": {"rev-vdW-DF2": 4.58, "r²SCAN+rVV10": 5.18, "optB88-vdW": 4.22, "RPBE": 7.16, "range": "2.94 eV, 56% of their mean size (0.96 eV without RPBE)", "signs": "agree"}, "mean_of_all_copies_eV": {"rev-vdW-DF2": 4.41, "r²SCAN+rVV10": 4.94, "optB88-vdW": 4.11, "RPBE": 6.6}, "in_rev-vdW-DF2": {"copies_by_their_bonds": {"O to 1 Si (×2)": 3}, "bonds_to_the_slab_Å": {"O–Si": "1.74 to 1.77"}, "to_the_nearest_other_copy_Å": "3.05", "mean_bader_charge_e": -1.17, "work_function_eV": 2.87, "largest_move_of_a_slab_atom_Å": 0.24, "structure_Å": "C 4.39 -0.46 3.71; C 3.74 0.59 2.87; O 3.42 0.21 1.66; C 3.47 1.87 3.37; C 2.80 2.91 2.71; C 2.91 4.33 3.14; O 2.08 2.67 1.65; C 8.18 -0.45 3.70; C 7.52 0.60 2.87; O 7.20 0.23 1.66; C 7.25 1.88 3.37; C 6.58 2.92 2.72; C 6.69 4.34 3.14; O 5.86 2.68 1.65; C 0.61 -0.46 3.71; C -0.04 0.60 2.87; O -0.36 0.22 1.66; C -0.31 1.88 3.37; C -0.99 2.92 2.72; C -0.88 4.34 3.14; O -1.71 2.68 1.65"}}, {"copies": 4, "per_nm²": 3.6, "mean_of_all_copies_eV": {"rev-vdW-DF2": 4.56, "r²SCAN+rVV10": 5.12, "optB88-vdW": 4.23, "RPBE": 6.93}, "in_rev-vdW-DF2": {"copies_by_their_bonds": {"O to 1 Co and 1 Si; O to 1 Si": 2, "O to 1 Si (×2)": 2}, "bonds_to_the_slab_Å": {"O–Co": "2.18 to 2.22", "O–Si": "1.74 to 1.82"}, "to_the_nearest_other_copy_Å": "2.92 to 3.21", "mean_bader_charge_e": -1.22, "work_function_eV": 2.45, "largest_move_of_a_slab_atom_Å": 0.86, "structure_Å": "C 7.98 4.93 2.94; C 7.01 3.87 2.58; O 6.63 3.84 1.31; C 6.41 3.06 3.55; C 5.25 2.33 3.31; C 4.60 1.53 4.39; O 4.62 2.37 2.17; C 10.63 2.98 2.99; C 9.53 2.10 2.51; O 9.18 2.22 1.23; C 8.94 1.12 3.30; C 8.00 0.15 2.98; C 7.52 -0.79 4.04; O 7.47 -0.08 1.80; C 1.17 5.23 4.59; C 0.54 5.93 3.43; O 1.14 5.79 2.27; C -0.61 6.70 3.59; C -1.25 7.35 2.54; C -2.41 8.23 2.76; O -0.89 7.18 1.28; C 4.35 5.67 3.19; C 4.64 7.03 2.68; O 4.13 7.36 1.54; C 5.44 7.94 3.38; C 5.88 9.21 2.97; C 6.60 10.08 3.97; O 5.71 9.78 1.81"}}, {"copies": 5, "per_nm²": 4.5, "mean_of_all_copies_eV": {"rev-vdW-DF2": 4.82, "r²SCAN+rVV10": 5.25, "optB88-vdW": 4.57, "RPBE": 7.15}, "in_rev-vdW-DF2": {"copies_by_their_bonds": {"O to 1 Si (×2)": 3, "O to 1 Si": 2}, "bonds_to_the_slab_Å": {"O–Si": "1.72 to 1.82"}, "to_the_nearest_other_copy_Å": "2.64 to 3.08", "mean_bader_charge_e": -1.01, "work_function_eV": 3.26, "largest_move_of_a_slab_atom_Å": 0.95, "structure_Å": "C 0.64 -1.30 3.11; C -0.03 -0.10 2.56; O -0.02 0.05 1.27; C -0.70 0.84 3.33; C -1.44 1.94 2.91; C -1.98 2.86 3.95; O -1.72 2.30 1.68; C 5.02 -0.68 2.80; C 3.78 0.03 2.43; O 3.19 -0.33 1.31; C 3.18 1.01 3.22; C 2.22 1.97 2.85; C 1.69 2.87 3.92; O 1.82 2.27 1.64; C -4.26 5.69 4.06; C -3.24 5.85 2.98; O -3.68 5.66 1.76; C -1.92 6.09 3.39; C -0.70 5.92 2.73; C 0.58 6.08 3.47; O -0.66 5.57 1.48; C 6.69 1.11 6.24; C 6.83 1.19 4.72; O 7.60 0.41 4.14; C 6.04 2.22 4.10; C 5.81 2.57 2.78; C 4.97 3.76 2.52; O 6.25 1.95 1.70; C 3.01 8.24 2.13; C 3.45 6.97 2.76; O 3.63 5.95 1.92; C 3.57 6.99 4.14; C 3.79 6.04 5.21; C 3.98 6.70 6.58; O 3.83 4.80 5.14"}}, {"copies": 6, "per_nm²": 5.4, "mean_of_all_copies_eV": {"rev-vdW-DF2": 5.12, "r²SCAN+rVV10": 5.63, "optB88-vdW": 4.82, "RPBE": 7.65}, "in_rev-vdW-DF2": {"copies_by_their_bonds": {"O to 1 Si (×2)": 3, "O to 1 Si": 3}, "bonds_to_the_slab_Å": {"O–Si": "1.72 to 1.81"}, "to_the_nearest_other_copy_Å": "2.76", "mean_bader_charge_e": -0.94, "work_function_eV": 3.54, "largest_move_of_a_slab_atom_Å": 0.86, "structure_Å": "C -5.12 10.76 4.28; C -4.24 10.56 3.07; O -4.81 10.65 1.88; C -2.91 10.30 3.36; C -1.88 10.09 2.45; C -0.46 9.95 2.78; O -2.21 10.06 1.19; C -1.34 4.21 4.28; C -0.46 4.01 3.07; O -1.02 4.10 1.88; C 0.87 3.75 3.36; C 1.90 3.54 2.45; C 3.32 3.40 2.78; O 1.57 3.51 1.19; C -3.23 7.49 4.28; C -2.35 7.28 3.07; O -2.92 7.37 1.88; C -1.02 7.02 3.36; C 0.01 6.81 2.45; C 1.43 6.68 2.78; O -0.32 6.78 1.19; C 6.50 2.56 6.52; C 5.83 2.55 5.15; O 4.87 1.80 4.96; C 6.35 3.55 4.23; C 6.36 3.83 2.88; C 6.95 5.12 2.48; O 5.99 3.05 1.85; C 4.61 5.84 6.52; C 3.94 5.83 5.15; O 2.98 5.07 4.96; C 4.46 6.82 4.23; C 4.47 7.10 2.88; C 5.06 8.39 2.48; O 4.10 6.33 1.85; C 2.72 9.11 6.52; C 2.05 9.10 5.15; O 1.09 8.35 4.96; C 2.57 10.10 4.23; C 2.57 10.38 2.88; C 3.17 11.67 2.48; O 2.21 9.60 1.85"}}], "denser_layers": "With 7 copies PET-MAD's relaxations left no such layer: two copies came within bonding distance (31 starts); one of the slab's atoms left its site (1 start). DFT didn't try that count. So the last row is where the search ended, and a real layer may saturate before or after it.", "whether_the_methods_agree_on_further_copies": {"margin_eV": 0.05, "on_each_member's_sign": {"agree": 3, "disagree": 0}, "on_each_pair's_order": {"agree": 2, "disagree": 1}}, "doubts": ["Some of these results are doubtful; see the notes after them."], "notes_on_the_results": {"doubts": ["With 4, 5, 6 in the cell, atoms of the slab move by up to 0.9 Å, which the listed structures don't show. So those energies include a lifting of atoms or a rebuilding of the face, which wasn't searched for itself. They can lie several eV a cell above the lowest, so no further copy's energy is listed between such a row and the next.", "With 5, 6 in the cell, the slab's top atoms have slid sideways together, by up to 0.8 Å. Whether a thicker slab would do so wasn't tested."]}, "run_times": ["a search for a fragment's layers with the learned potential PET-MAD (234 atoms): 8,849 s on 16 vCPUs (AMD EPYC).", "anneals by molecular dynamics, and relaxations with a learned potential, and not DFT, 6 runs (122 to 192 atoms): 138 to 167 s each on one shared H100.", "relaxations with a learned potential, and not DFT, 6 runs (122 to 192 atoms): 2 to 5 s each on one shared H100.", "rev-vdW-DF2 relaxation of a slab in our DFT code, 25 runs (108 to 192 atoms): 32 to 464 s each on 16 vCPUs (AMD EPYC, Intel Xeon).", "rev-vdW-DF2 single point on a slab in our DFT code, with a search for lower electronic states, 8 runs (108 to 192 atoms): 27 to 1,108 s each on 16 vCPUs (AMD EPYC).", "r²SCAN+rVV10 single point on a slab in our DFT code, with a search for lower electronic states, 7 runs (108 to 192 atoms): 159 to 289 s each on 16 vCPUs (AMD EPYC).", "optB88-vdW single point on a slab in our DFT code, with a search for lower electronic states, 7 runs (108 to 192 atoms): 43 to 95 s each on 16 vCPUs (AMD EPYC).", "RPBE single point on a slab in our DFT code, with a search for lower electronic states, 7 runs (108 to 192 atoms): 35 to 66 s each on 16 vCPUs (AMD EPYC)."]}